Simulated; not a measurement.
{"formula": "SiSe2", "space_group": "I-42d", "property": "point defect", "of": {"defect": "Si on Se's site"}, "method": {"name": "HSE06 supercell at one k-point, with the atoms held where r²SCAN+rVV10 left them after a search in PBEsol, and corrected for its size", "program": "VASP 6.6.1, with our DFT code for the band gap and the permittivities, and pydefect 0.10.1 for the correction"}, "notes": ["Charges from +2 to −2 were calculated, in a supercell of 48 atoms whose images lie 11.6 Å apart. There, at one mean-value k-point, away from Γ, VASP relaxed 16 defect structures with PBEsol, and then, with r²SCAN+rVV10, the best at each charge that the defect held. A relaxation stops, often at its first step in the second functional, once it is predicted to gain under 4 meV more in the first or 8 meV in the second, and that gain is counted. One that runs out of steps may have up to 50 meV left. The size correction (after Kumagai and Oba) uses a static permittivity of 7.8 to 8.6 by axis.", "The remaining notes are on the crystal's structure and ground state.", "The gap in r²SCAN+rVV10 is typically 20 to 30% too narrow, by our tests."], "caution": "Some of these results are doubtful; see the notes after them.", "structure": {"cell": {"a": 5.784, "c": 9.17}, "sites": [["Si", "4a", 0, 0, 0], ["Se", "8d", 0.2334, 0.25, 0.125]], "relaxed_in": "r²SCAN+rVV10", "starting_structure": "a calculated one from the Alexandria database"}, "values": {"host_band_gap_eV": 3.27, "stable_charges": [2, 1, 0, -1, -2], "transition_levels": [{"charges": "+2/+1", "above_valence_band_eV": 0.6, "below_conduction_band_eV": 2.67}, {"charges": "+1/0", "above_valence_band_eV": 0.85, "below_conduction_band_eV": 2.43}, {"charges": "0/-1", "above_valence_band_eV": 1.92, "below_conduction_band_eV": 1.36}, {"charges": "-1/-2", "above_valence_band_eV": 3.08, "below_conduction_band_eV": 0.19}]}, "ground_state": {"method": "r²SCAN+rVV10", "program": "our DFT code", "energy_above_hull_meV_per_atom": 0, "magnetic_order": "none"}, "notes_on_the_results": {"notes": ["VASP then ran HSE06 on five of the defect's structures and on the perfect cell, with the atoms held. Those are the states that were stable in r²SCAN or might become so, and the hybrid hasn't tested any other charge. The valence-band top is the perfect cell's highest level, moved by r²SCAN's step from its k-point to the true top, and the gap of 3.3 eV is HSE06's by our DFT code.", "As the Fermi level rises through the gap, the defect's charge goes from +2 to +1, then 0, then −1, then −2. (+2/+1) lies 0.60 eV above the valence-band top and 2.67 eV below the conduction-band bottom. (+1/0) lies 0.85 eV above the valence-band top and 2.43 eV below the conduction-band bottom. (0/−1) lies 1.92 eV above the valence-band top and 1.36 eV below the conduction-band bottom. (−1/−2) lies 3.08 eV above the valence-band top and 0.19 eV below the conduction-band bottom.", "Counting from the valence-band top, the study from r²SCAN+rVV10's energies, in the same gap, has (+2/+1) at 0.42 eV; (+1/0) at 0.86 eV; (0/−1) at 1.77 eV; (−1/−2) at 2.95 eV.", "At a charge of −2, it has 2 Si at 2.24 Å, where Se had 2 Si at 2.29 Å, and lies 0.3 Å off the site. At a charge of −1, with one unpaired electron and 60% of the atoms' spin on one Si, it has 2 Si at 2.31 Å, where Se had 2 Si at 2.29 Å, and lies 0.4 Å off the site. At a charge of 0, it has 2 Si at 2.39 to 2.46 Å, where Se had 2 Si at 2.29 Å, and lies 0.6 Å off the site. At a charge of +1, with one unpaired electron and 51% of the atoms' spin on one Si, it has 2 Si at 2.39 to 2.51 Å and 1 Se at 2.62 Å, where Se had 2 Si at 2.29 Å, and lies 0.5 Å off the site, and one Se atom has moved 0.9 Å towards the defect's site. At a charge of +2, it has 5 Se at 2.50 to 3.02 Å, where Se had 2 Si at 2.29 Å (of which 2 Si are now 3.32 to 3.81 Å away), and lies 2.0 Å off the site, and 2 Se atoms have moved 0.6 to 0.7 Å towards the defect's site.", "That near the conduction-band bottom, and at so high a charge, (−1/−2) may not lie in the gap at all, given the error of the correction for the cell's size.", "At a charge of +2 it has moved so far that it is really an interstitial beside a vacancy. Only the nearest neighbours are listed, so longer bonds may be left out.", "HSE06 often makes so wide a gap too narrow, by a few tenths of an eV or, in the widest, by over 2 eV, so levels may lie further from one edge or both than is given, and one just inside the true gap may be missed.", "Another form of this crystal is 4 meV per atom lower, so this one may be unstable to a distortion that this supercell can't hold."], "on_the_method": {"known_error": "This sort of defect wasn't checked systematically, but donors' levels deeper than 0.1 eV were 0.3 eV from measured ones on average, and anion vacancies' 0.5 eV."}}, "run_times": {"this_property": ["Our DFT code, r²SCAN single point, 2 runs (6 atoms): 6 s (75 k-points) and 8 s (245 k-points) on 4 vCPUs (AMD EPYC).", "Our DFT code, r²SCAN single point with band energies, 3 runs (6 atoms, 75 k-points): from 7 s (bands at 17 k-points) to 12 s (bands at 60 k-points) on 4 vCPUs (AMD EPYC), summing to 27 s.", "Our DFT code, HSE06 single point with band energies (6 atoms, 75 k-points, bands at 4 k-points): 46 s on 16 vCPUs (Intel Xeon).", "Our DFT code, r²SCAN single point with band energies (6 atoms, 5×5×5 k-mesh, bands at 4 k-points): 12 s on 4 vCPUs (Intel Xeon).", "Our DFT code, r²SCAN DFPT Γ-point phonons, permittivity and Born charges with their ground state (6 atoms, 5×5×5 k-mesh, further k-points of its own for the field's response): 9 s on 16 vCPUs (AMD EPYC).", "pydefect, finite-size charge corrections, 20 runs: 2 to 3 s each on 4 vCPUs, summing to 48 s.", "Its runs, timed or not, include those on the perfect crystal, and the semilocal search for the defect's structures."]}}